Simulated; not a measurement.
{"material": "HfO2 with Si on 6.25% of the cation sites, stress-free", "wanted": "its permittivity, stiffness and piezoelectric constants", "series": ["Fluorite oxides with 2 Si on cation sites, in a cell of 32 formula units, stress-free: the host changes", "HfO2 with n Si on cation sites, in a cell of 32 formula units, stress-free: the number n changes", "HfO2 with 2 X on cation sites, in a cell of 32 formula units, stress-free: the element X changes", "HfO2 with 2 Si on cation sites, in a cell of 32 formula units, stress-free: the dopants' arrangement changes"], "method": "Plane-wave PAW DFT in our DFT code, at 0 K, in a neutral periodic cell of 32 formula units, Hf30Si2O64, with a smooth cutoff centred at 570 eV (510 in HSE06). Structures were searched with the learned potential PET-MAD, and relaxed on the forces of r²SCAN+rVV10. The cations are in one fixed quasi-random arrangement. The search for the tetragonal phase leans against forms in which Hf and Zr lose their eighth bond, so such a form can lie lower. The cell's edges are relaxed and its angles held, but for the monoclinic one. Values in r²SCAN, PBEsol, LDA and HSE06 are each relaxed again in that functional, on its own lattice. Gaps are between the last filled and the first empty level on four k-points that include Γ, after a search for lower electronic states. Optical permittivities and Born charges are by perturbation theory, on k-points that our DFT code refines. The ions' harmonic response, the stiffness and the Berry phases are by finite differences on the k-point (¼, ¼, ¼), and in HSE06 on those four points.", "definitions": "Permittivities are relative and at fixed strain, stiffnesses are at fixed field, and piezoelectric constants are the proper ones. All are those of one domain, with no part from moving walls, hopping defects or a change of phase. Axes 1, 2 and 3 are x, y and z, which lie along or near each cell's a, b and c. In the polar phase a is the long axis, and c points along the polarisation as counted from the fluorite structure. The tetragonal phase has a cell like the fluorite's, and its fourfold axis is that of its largest shift, which is usually a. d33f is along c, with the plane across it clamped. A mean is a third of the trace. The effective polar frequency is that at which one vibration with all the Born charges' strength would give the ions' part of the permittivity. The shifts are means along axis 3, for a field or a strain along it, and linearity is tested only there. Coordinations are Hoppe's effective ones.", "known_errors": ["Mean errors of r²SCAN+rVV10 against measurements at room temperature, with marks that were set beforehand: monoclinic and polar fluorites' static permittivity, 17% on 4 values (mark 25%); bulk yttria-stabilised zirconia's static permittivity, 21% on 4 values (mark 20%) and 44% on 1 change with doping, which misses; doped tetragonal and cubic films' static permittivity, 41% on 6 values (mark 25%), which misses; yttria-stabilised zirconia's optical permittivity, 9% on 1 value (mark 10%).", "For HfO2 and its alloys alone, the sizes were off by these amounts: static permittivity −31 to +145% (8 values).", "For ZrO2 and its alloys alone, the sizes were off by these amounts: static permittivity −11 to +27% (6 values); optical permittivity +9% (1 value).", "Laboratories differ by up to about half on these permittivities. Stiffnesses, piezoelectric constants, strained films and uncompensated vacancies weren't checked against measurements.", "Against denser k-meshes, in one or two doped cells, the semilocal permittivities, stiffnesses and e33 moved by 0.2% at most, and the shears' e by under 2%, but the one k-point splits tetragonal HfO2's two equal principal values by up to 6%.", "In 16 polar cells VASP, along our DFT code's patterns of shifts, differed on average by 2.9% in the ions' part of ε33, 3.7% in e33 and 0.6% in C33.", "In 3 doped hafnias, the standard deviation between two or three quasi-random arrangements was 0 to 2% in the monoclinic phase's mean static permittivity, 1 to 5% in the polar one's, 18 to 39% in the tetragonal one's and 7 to 43% in e33.", "In 5 doped zirconias, the standard deviation between two or three quasi-random arrangements was 0 to 1% in the monoclinic phase's mean static permittivity, 1 to 10% in the polar one's, 2 to 7% in the tetragonal one's and 3 to 32% in e33."], "doubts": ["Some of these results are doubtful; see the notes after them."], "phases": {"polar orthorhombic (Pca2₁)": {"mean_static_permittivity": {"r²SCAN+rVV10": 23.5, "r²SCAN": 24.5, "PBEsol": 25.0, "LDA": 23.8, "HSE06": 24.1}, "static_permittivity_11_22_33": {"r²SCAN+rVV10": [18.5, 25.9, 26.1], "r²SCAN": [18.9, 27.1, 27.6], "PBEsol": [19.7, 28.1, 27.1], "LDA": [19.0, 26.9, 25.4], "HSE06": [18.4, 26.1, 27.8]}, "mean_optical_permittivity": {"r²SCAN+rVV10": 4.64, "r²SCAN": 4.61, "PBEsol": 5.04, "LDA": 5.06, "HSE06": 4.33}, "e33_C_per_m2": {"r²SCAN+rVV10": -1.93, "r²SCAN": -2.08, "PBEsol": -1.84, "LDA": -1.78, "HSE06": -2.4}, "e31_C_per_m2": {"r²SCAN+rVV10": -2.5, "r²SCAN": -3.0, "PBEsol": -2.44, "LDA": -2.01, "HSE06": -3.45}, "e32_C_per_m2": {"r²SCAN+rVV10": -1.57, "r²SCAN": -1.56, "PBEsol": -1.55, "LDA": -1.57, "HSE06": -1.67}, "e15_C_per_m2": {"r²SCAN+rVV10": -0.6, "r²SCAN": -0.73, "PBEsol": -0.59, "LDA": -0.44, "HSE06": -0.83}, "e24_C_per_m2": {"r²SCAN+rVV10": 0.74, "r²SCAN": 0.64, "PBEsol": 0.86, "LDA": 1.04, "HSE06": 0.46}, "d33_pm_per_V": {"r²SCAN+rVV10": -3.2, "r²SCAN": -4.0, "PBEsol": -3.0, "LDA": -2.8, "HSE06": -6.2}, "d31_pm_per_V": {"r²SCAN+rVV10": -7.0, "r²SCAN": -11.2, "PBEsol": -7.0, "LDA": -4.2, "HSE06": -17.3}, "d32_pm_per_V": {"r²SCAN+rVV10": -0.6, "r²SCAN": 0.6, "PBEsol": -0.7, "LDA": -1.4, "HSE06": 1.8}, "d15_pm_per_V": {"r²SCAN+rVV10": -12.0, "r²SCAN": -22.2, "PBEsol": -12.3, "LDA": -7.0, "HSE06": -44.4}, "d24_pm_per_V": {"r²SCAN+rVV10": 8.4, "r²SCAN": 7.3, "PBEsol": 10.8, "LDA": 12.6, "HSE06": 5.0}, "d33f_pm_per_V": {"r²SCAN+rVV10": -4.95, "r²SCAN": -5.57, "PBEsol": -4.92, "LDA": -4.46, "HSE06": -6.91}, "C11_C22_C33_GPa": {"r²SCAN+rVV10": [306, 396, 390], "r²SCAN": [258, 392, 377], "PBEsol": [297, 374, 372], "LDA": [350, 392, 396], "HSE06": [214, 389, 362]}, "C23_C13_C12_GPa": {"r²SCAN+rVV10": [139, 86, 127], "r²SCAN": [135, 61, 114], "PBEsol": [133, 87, 122], "LDA": [142, 113, 141], "HSE06": [127, 32, 99]}, "C44_C55_C66_GPa": {"r²SCAN+rVV10": [88, 50, 107], "r²SCAN": [87, 33, 99], "PBEsol": [82, 48, 99], "LDA": [85, 63, 109], "HSE06": [89, 20, 98]}, "Hill_bulk_and_shear_moduli_GPa": {"r²SCAN+rVV10": [196, 93], "r²SCAN": [176, 82], "PBEsol": [189, 87], "LDA": [213, 97], "HSE06": [152, 71]}, "gap_eV": {"r²SCAN+rVV10": 4.91, "r²SCAN": 4.94, "PBEsol": 4.33, "LDA": 4.29, "HSE06": 6.12}, "lattice_constants_A": {"r²SCAN+rVV10": [5.27, 4.988, 5.017], "r²SCAN": [5.298, 4.997, 5.033], "PBEsol": [5.265, 4.988, 5.015], "LDA": [5.207, 4.948, 4.97], "HSE06": [5.305, 4.997, 5.038]}, "what_explains_them_in_r²SCAN+rVV10": {"volume_per_cation_site_A3": 32.97, "density_g_per_cm3": 10.129, "by_element": {"Si": {"coordination": 5.3, "bond_A": 1.798, "bader_charge_e": 3.3, "mean_born_charge_e": 4.36, "shift_against_O_pm_per_MV_per_cm": 0.43, "shift_against_O_pm_per_percent_of_strain": 0.21}, "Hf": {"coordination": 6.4, "bond_A": 2.115, "bader_charge_e": 2.73, "mean_born_charge_e": 5.18, "shift_against_O_pm_per_MV_per_cm": 0.92, "shift_against_O_pm_per_percent_of_strain": -1.34}, "O": {"coordination": 3.1, "bond_A": 2.08, "bader_charge_e": -1.38, "mean_born_charge_e": -2.56}}, "largest_shear_stress_that_the_held_shape_leaves_GPa": 1.1, "anions'_mean_polar_shift_A": 0.221, "effective_polar_frequency_per_cm": 292, "ions'_part_of_the_permittivity_33": {"linear": 21.4, "between fields of ±1 MV/cm": 21.5}, "with_the_ions_clamped": {"e33_C_per_m2": 0.52, "C33_GPa": 467}, "ions'_part_of_e33_C_per_m2": {"linear": -2.45, "between strains of ±0.5%": -2.46}}, "second_code": {"method": "VASP 6.6.1, in r²SCAN+rVV10 at 600 eV on a shifted 2×2×2 k-mesh, from its own forces, stresses and Berry phases at our DFT code's structure, with the ions free only along our DFT code's patterns of shifts", "ions'_part_of_the_permittivity_33": {"our DFT code": 21.43, "VASP": 20.87}, "e33_C_per_m2": {"our DFT code": -1.93, "VASP": -1.99}, "C33_GPa": {"our DFT code": 390, "VASP": 392}}}, "tetragonal (P4₂/nmc)": {"mean_static_permittivity": {"r²SCAN+rVV10": 44.4, "r²SCAN": 106.1, "PBEsol": 45.2, "LDA": 43.4, "HSE06": 79.7}, "static_permittivity's_principal_values": {"r²SCAN+rVV10": [19.0, 45.7, 68.6], "r²SCAN": [19.3, 45.8, 253.2], "PBEsol": [20.3, 47.2, 68.2], "LDA": [19.8, 46.4, 64.2], "HSE06": [19.4, 41.6, 178.0]}, "mean_optical_permittivity": {"r²SCAN+rVV10": 4.65, "r²SCAN": 4.62, "PBEsol": 5.05, "LDA": 5.07, "HSE06": 4.35}, "gap_eV": {"r²SCAN+rVV10": 5.04, "r²SCAN": 5.08, "PBEsol": 4.47, "LDA": 4.45, "HSE06": 6.24}, "lattice_constants_A": {"r²SCAN+rVV10": [5.188, 5.042, 5.026], "r²SCAN": [5.212, 5.053, 5.037], "PBEsol": [5.18, 5.043, 5.025], "LDA": [5.12, 5.001, 4.985], "HSE06": [5.205, 5.056, 5.038]}, "share_of_Hf_and_Zr_with_eight_bonds_of_those_that_vacancies_allow": {"r²SCAN+rVV10": 0.6, "r²SCAN": 0.53, "PBEsol": 0.53, "LDA": 0.63, "HSE06": 0.53}, "no_value": {"r²SCAN+rVV10": "It's unstable against some strain, so nothing that rests on its stiffness is given."}, "what_explains_them_in_r²SCAN+rVV10": {"volume_per_cation_site_A3": 32.87, "density_g_per_cm3": 10.16, "by_element": {"Si": {"coordination": 4.0, "bond_A": 1.672, "bader_charge_e": 3.31, "mean_born_charge_e": 3.87, "shift_against_O_pm_per_MV_per_cm": 0.68}, "Hf": {"coordination": 6.5, "bond_A": 2.123, "bader_charge_e": 2.74, "mean_born_charge_e": 5.21, "shift_against_O_pm_per_MV_per_cm": 1.81}, "O": {"coordination": 3.0, "bond_A": 2.065, "bader_charge_e": -1.39, "mean_born_charge_e": -2.57}}, "largest_shear_stress_that_the_held_shape_leaves_GPa": 1.6, "anions'_mean_tetragonal_shift_along_a_b_c_A": [0.31, 0.0, 0.08], "effective_polar_frequency_per_cm": 199, "ions'_part_of_the_permittivity_33": {"linear": 41.0, "between fields of ±1 MV/cm": 41.5}}}, "monoclinic (P2₁/c)": {"mean_static_permittivity": {"r²SCAN+rVV10": 17.0, "r²SCAN": 17.3, "PBEsol": 18.0, "LDA": 17.3, "HSE06": 16.7}, "static_permittivity's_principal_values": {"r²SCAN+rVV10": [14.5, 17.3, 19.3], "r²SCAN": [14.7, 17.5, 19.6], "PBEsol": [15.6, 18.3, 20.1], "LDA": [15.0, 17.6, 19.5], "HSE06": [14.4, 16.9, 18.9]}, "mean_optical_permittivity": {"r²SCAN+rVV10": 4.48, "r²SCAN": 4.46, "PBEsol": 4.86, "LDA": 4.89, "HSE06": 4.19}, "Hill_bulk_and_shear_moduli_GPa": {"r²SCAN+rVV10": [209, 96]}, "gap_eV": {"r²SCAN+rVV10": 4.72, "r²SCAN": 4.74, "PBEsol": 4.04, "LDA": 3.94, "HSE06": 5.88}, "lattice_constants_A": {"r²SCAN+rVV10": [5.326, 5.104, 5.094], "r²SCAN": [5.342, 5.119, 5.108], "PBEsol": [5.314, 5.1, 5.106], "LDA": [5.26, 5.053, 5.067], "HSE06": [5.34, 5.127, 5.108]}, "what_explains_them_in_r²SCAN+rVV10": {"angles_deg": [90.0, 90.0, 99.5], "volume_per_cation_site_A3": 34.14, "density_g_per_cm3": 9.782, "by_element": {"Si": {"coordination": 4.4, "bond_A": 1.724, "bader_charge_e": 3.29, "mean_born_charge_e": 4.08, "shift_against_O_pm_per_MV_per_cm": 0.4}, "Hf": {"coordination": 6.5, "bond_A": 2.115, "bader_charge_e": 2.72, "mean_born_charge_e": 5.11, "shift_against_O_pm_per_MV_per_cm": 0.51}, "O": {"coordination": 3.1, "bond_A": 2.072, "bader_charge_e": -1.38, "mean_born_charge_e": -2.52}}, "largest_shear_stress_that_the_held_shape_leaves_GPa": 0.6, "effective_polar_frequency_per_cm": 349, "ions'_part_of_the_permittivity_33": {"linear": 12.7, "between fields of ±1 MV/cm": 12.7}}}}, "changes": {"from": "HfO2, stress-free", "the polar phase's mean static permittivity": {"r²SCAN+rVV10": 2.6, "r²SCAN": 2.9, "PBEsol": 2.7, "LDA": 2.7, "HSE06": 3.3, "methods_agree_on_the_sign": "yes"}, "the polar phase's e33, in C/m²": {"r²SCAN+rVV10": -0.53, "r²SCAN": -0.81, "PBEsol": -0.5, "LDA": -0.31, "HSE06": -1.1, "methods_agree_on_the_sign": "yes"}, "the polar phase's d33 with its plane clamped, in pm/V": {"r²SCAN+rVV10": -1.53, "r²SCAN": -2.47, "PBEsol": -1.5, "LDA": -0.82, "HSE06": -3.8, "methods_agree_on_the_sign": "yes"}, "the tetragonal phase's mean static permittivity": {"r²SCAN+rVV10": -35.2, "r²SCAN": -16.0, "PBEsol": -40.2, "LDA": -12.8, "HSE06": -1.6, "methods_agree_on_the_sign": "yes"}, "the monoclinic phase's mean static permittivity": {"r²SCAN+rVV10": -0.3, "r²SCAN": -0.3, "PBEsol": -0.2, "LDA": -0.2, "HSE06": -0.3, "methods_agree_on_the_sign": "too close to tell"}}, "r²SCAN+rVV10_structure_of_the_polar_phase": {"cell_A": [[10.54, 0.0, 0.0], [0.0, 9.975, 0.0], [0.0, 0.0, 10.034]], "fractional_positions": {"Si": "0.9711 0.0135 0.9979; 0.7842 0.5025 0.7336", "Hf": "0.9829 0.9903 0.5000; 0.0099 0.7683 0.7635; 0.0205 0.7633 0.2454; 0.9746 0.4921 0.9932; 0.9915 0.4985 0.5009; 0.0121 0.2472 0.7421; 0.0160 0.2550 0.2497; 0.7627 0.9880 0.7551; 0.7717 0.9971 0.2390; 0.7264 0.7353 0.9823; 0.7371 0.7589 0.4977; 0.7706 0.4901 0.2571; 0.7278 0.2639 0.9988; 0.7408 0.2659 0.5130; 0.4919 0.9908 0.9985; 0.4895 0.9907 0.5017; 0.5098 0.7460 0.7437; 0.5223 0.7557 0.2499; 0.4732 0.4849 0.0067; 0.4824 0.4959 0.5005; 0.5139 0.2576 0.7507; 0.5234 0.2588 0.2595; 0.2673 0.9939 0.7546; 0.2756 0.9915 0.2523; 0.2337 0.7562 0.0028; 0.2313 0.7616 0.5053; 0.2570 0.4936 0.7518; 0.2623 0.4879 0.2528; 0.2282 0.2486 0.0007; 0.2383 0.2563 0.4993", "O": "0.8527 0.8509 0.8753; 0.8840 0.8571 0.6237; 0.8648 0.8566 0.3670; 0.9290 0.8970 0.1188; 0.9193 0.5924 0.8124; 0.8134 0.5902 0.5825; 0.9324 0.5954 0.3291; 0.8206 0.5986 0.0849; 0.8251 0.3872 0.8674; 0.8914 0.3733 0.6346; 0.8706 0.3552 0.3795; 0.8850 0.3534 0.1202; 0.9330 0.0895 0.8442; 0.8312 0.1059 0.5963; 0.9325 0.0942 0.3301; 0.8258 0.0939 0.0612; 0.6057 0.8746 0.8688; 0.6384 0.8962 0.6223; 0.6178 0.8958 0.3711; 0.6575 0.8779 0.1182; 0.6830 0.6228 0.8090; 0.5663 0.6644 0.5643; 0.6836 0.6546 0.3253; 0.5640 0.6514 0.0688; 0.5823 0.3644 0.8995; 0.6581 0.4017 0.6557; 0.6200 0.3949 0.3916; 0.6355 0.3946 0.1370; 0.6759 0.1464 0.8321; 0.5746 0.1639 0.5732; 0.6912 0.1605 0.3300; 0.5774 0.1460 0.0911; 0.3562 0.8564 0.8772; 0.3858 0.8574 0.6284; 0.3691 0.8532 0.3789; 0.4058 0.8612 0.1263; 0.4239 0.5900 0.8278; 0.3192 0.5960 0.5788; 0.4327 0.5881 0.3210; 0.3108 0.5893 0.0791; 0.3428 0.3597 0.8786; 0.3894 0.3606 0.6285; 0.3673 0.3573 0.3795; 0.3836 0.3470 0.1309; 0.4316 0.0926 0.8265; 0.3225 0.0916 0.5764; 0.4365 0.0937 0.3299; 0.3208 0.0866 0.0701; 0.0895 0.9059 0.9087; 0.1322 0.8960 0.6410; 0.1167 0.8958 0.3858; 0.1681 0.8635 0.1514; 0.1710 0.6611 0.8270; 0.0672 0.6626 0.5818; 0.1794 0.6519 0.3348; 0.0625 0.6525 0.0717; 0.0935 0.3857 0.8707; 0.1394 0.3908 0.6227; 0.1154 0.3907 0.3747; 0.1328 0.3840 0.1227; 0.1798 0.1592 0.8176; 0.0719 0.1568 0.5692; 0.1854 0.1594 0.3185; 0.0637 0.1327 0.0702"}}, "notes_on_the_results": {"doubts": ["The polar phase's softest strain has a modulus of 50 GPa in r²SCAN+rVV10, 33 GPa in r²SCAN, 47 GPa in PBEsol, 63 GPa in LDA and 19 GPa in HSE06, so the constants d that involve it are uncertain.", "In every method the tetragonal cell has distorted with the cell's own period, and only 53 to 63% of the Hf and Zr that could have eight bonds keep them. That can halve its permittivity.", "In r²SCAN+rVV10 the tetragonal cell would deform if it were wholly free, so its permittivity is only that of a held cell. The other methods weren't tested for that.", "The methods disagree widely on the tetragonal phase's mean static permittivity: from 43.4 to 106.1."]}, "run_times": ["one phase's search with PET-MAD, and its r²SCAN+rVV10 relaxations in our DFT code, 3 runs (96 atoms): 246 to 544 s each on 4 vCPUs (AMD EPYC).", "one phase's search with PET-MAD, and its r²SCAN+rVV10 relaxations in our DFT code, 3 runs (96 atoms): 341 to 500 s each on 8 vCPUs (AMD EPYC).", "r²SCAN+rVV10 relaxations and responses to fields and strains, for 3 phases, in our DFT code (96 atoms): 2,825 s on 16 vCPUs (AMD EPYC).", "the phases relaxed again in r²SCAN, in our DFT code, with steps from PET-MAD (96 atoms): 134 s on 8 vCPUs (AMD EPYC).", "r²SCAN relaxations and responses to fields and strains, for 3 phases, in our DFT code (96 atoms): 1,803 s on 16 vCPUs (AMD EPYC).", "the phases relaxed again in PBEsol, in our DFT code, with steps from PET-MAD (96 atoms): 133 s on 8 vCPUs (AMD EPYC).", "PBEsol relaxations and responses to fields and strains, for 3 phases, in our DFT code (96 atoms): 1,201 s on 16 vCPUs (AMD EPYC).", "the phases relaxed again in LDA, in our DFT code, with steps from PET-MAD (96 atoms): 156 s on 8 vCPUs (AMD EPYC).", "LDA relaxations and responses to fields and strains, for 3 phases, in our DFT code (96 atoms): 931 s on 16 vCPUs (AMD EPYC).", "HSE06 relaxations and responses to fields and strains, for 3 phases, in our DFT code (96 atoms): 508 s on one H200."]}